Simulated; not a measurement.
{"molecule": "ReO2(NMe2)", "what": "How (dimethylamido)dioxorhenium ionises, takes up an electron and breaks into ions, in the gas", "formula": "C2H6NO2Re", "ligands": {"NMe2": "dimethylamido"}, "about": "Each species is calculated as one molecule in vacuum, in its lowest form found. Molecules are chosen to fill series, and some have never been made.", "series": ["The ions of MO2(NMe2), in the gas", "The ions of ReO2X, in the gas", "The ions of ReOₙ(NMe2), in the gas", "Ions by the loss of O from MO2(NMe2), in the gas", "Ions by the loss of O from ReO2X, in the gas", "Ions by the loss of O from ReOₙ(NMe2), in the gas", "Ions by the loss of NMe2 from MO2(NMe2), in the gas", "Ions by the loss of X from ReO2X, in the gas", "Ions by the loss of NMe2 from ReOₙ(NMe2), in the gas"], "method": {"program": "PySCF 2.15.1, with density fitting. Our own code converges most of its orbitals, by direct minimisation, moves the atoms, and does some of its sums in a faster order.", "structures": "Relaxed in ωB97X-D3(BJ) and def2-TZVP (def2-SVP on C and H past 12 atoms), with core potentials beyond Kr, and with diffuse s and p functions for an anion. Differences of its forces gave the harmonic vibrations. Hirshfeld's charges and spins rest on spherical, spin-restricted Hartree–Fock atoms in their ground configurations, with fractional fillings.", "search": "A neutral's shapes, conformers and spins were searched with the learned potential OrbMol-v2, and then with DFT. Each ion was relaxed in its likely spins, first in def2-SVP, from the neutral's structure, from forms that the potential proposed and, with up to 8 atoms, from stretched and bent ones. NMe2⁺ also started with a hydrogen moved on to the radical's N, O or S. An ion is given in the lowest form that any start reached, even if its bonds changed. Other isomers weren't searched for, and may lie lower.", "energies": "Differences of single points on those structures, with all electrons and scalar relativity (X2C), in x2c-TZVPPall with diffuse s, p and d functions (on H, x2c-TZVPall with a diffuse s). Each electronic state is the lowest found in ωB97X-D3(BJ), and the other methods start from it. Open shells are unrestricted, and so is a singlet where that was found to lower it. The main method is ωB97M-V, whose VV10 term is added after convergence, and B2GP-PLYP is a double hybrid. Each species has the spin that is lowest in ωB97M-V, unless all three other functionals put another lower. PBE0, and r²SCAN more so, tend to spread a hole or an extra electron too widely, which makes such ions too stable. An anion counts only if it holds its electron, in ωB97M-V and at its own structure, since the energy of one that doesn't depends on the basis.", "CCSD(T)": "On BHandHLYP's determinant of the same state, in x2c-QZVPPall with diffuse s to f functions (on H, x2c-TZVPPall with diffuse s and p). The empty orbitals are cut to the natural ones with fillings over about 10⁻⁴, and MP2 adds the rest. The valence is correlated, with the outer core of groups 1 to 12 and the filled d shell of groups 13 and 14. It isn't extrapolated to a complete basis.", "shared_terms": "Every method's value includes the same spin–orbit shift, from two-component X2C with Boettger's screening, in a split-valence basis, with 30% exact and 70% non-collinear Slater exchange, whose spin part is scaled where a transition metal's spin would otherwise change. In tests that scaling itself lowered a state by up to 0.14 eV (2% of an ionisation energy), and which states had it isn't recorded. The shift can also miss much of a degenerate level's lowering, which matters most in small radicals of heavy metals. Adiabatic values and thresholds are for 0 K, with the same unscaled zero-point energies. Vertical ones have none. An affinity is positive where the anion lies below the neutral.", "neutrals_whose_search_was_refined_in_PBE0-D3(BJ)_in_dft": ["NMe2"]}, "checks_against_measurements": ["On 24 measured vertical ionisation energies of transition metals' compounds (d⁰ and d¹⁰ halides and oxides, metallocenes and two carbonyls), ωB97M-V is off by a mean of 0.22 eV (2.3%), which passes the limit of 5% that was set beforehand, as do its trends. It had no case like this one, so this counts as unchecked.", "On 23 measured adiabatic ionisation energies of transition metals' compounds (small oxides, carbonyls, Cp compounds and three monofluorides), ωB97M-V is off by a mean of 0.22 eV (2.9%), which passes the limit of 5% that was set beforehand, as do its trends. It had no case like this one, so this counts as unchecked.", "On 36 measured adiabatic electron affinities of transition metals' compounds (mostly oxides and carbonyls, with only two halides), ωB97M-V is off by a mean of 0.20 eV (9.8%), which passes the limit of 12% that was set beforehand, as do its trends. It had no case like this one, so this counts as unchecked.", "On 14 measured vertical detachment energies (two thirds of them of metal halides' closed-shell anions), ωB97M-V is off by a mean of 0.13 eV (2.7%), but that is too few to judge. It gave no value for 1 more. Its mean signed error is -2.0%, and its largest is 0.22 eV. Its differences between related molecules are 17% off, and 5 of the 5 that are clearly not zero have the right sign. The other methods' mean errors are PBE0-D3(BJ) 11.1% on 14, r²SCAN-D4 15.0% on 14, B2GP-PLYP-D3(BJ) 5.4% on 14, CCSD(T) 1.2% on 14.", "On 16 measured thresholds of dissociative ionisation (of halomethanes, three hydrides and three carbonyls), ωB97M-V is off by a mean of 0.25 eV (2.1%), which passes the limit of 3% that was set beforehand, as do its trends. It had no case like this one, so this counts as unchecked.", "Vertical affinities and the other thresholds have no check of their own."], "check_of_the_search": "120 of these molecules, of up to 25 atoms, were drawn at random and calculated again from other starts, with twice the search. Of 63 main-group ones, 59 kept their ionisation energies and adiabatic affinity within 0.05 eV (about 0.5% of an ionisation energy), and in 1 a value changed by over 0.2 eV or only one search found the ion. Of 57 with a transition metal, 54 kept their ionisation energies and adiabatic affinity within 0.05 eV (about 0.5% of an ionisation energy), and in none a value changed by over 0.2 eV or only one search found the ion.", "check_in_a_second_code": "Psi4 1.11 repeated ωB97M-V's single points for 56 small molecules drawn at random, from its own first guess and with no search for the electronic state. Of 99 adiabatic ionisation energies and affinities, 88 agree within 0.02 eV (about 0.2% of an ionisation energy, or 1% of an affinity), and 9 differ by over 0.1 eV. In 8 of those Psi4's total energies are the higher, as they would be if it stopped in a higher state. The median difference is 0.3 meV. ", "doubts": ["Some of these results are doubtful; see the notes after them."], "ionisation": {"vertical_ionisation_energy": {"eV": {"ωB97M-V": 8.55, "PBE0-D3(BJ)": 8.32, "r²SCAN-D4": 8.16, "B2GP-PLYP-D3(BJ)": 8.46, "CCSD(T)": 8.38}, "agreement": "They agree on its sign, and span 0.39 eV (5% of ωB97M-V's).", "of_which_eV": {"spin–orbit": 0.06}}, "adiabatic_ionisation_energy": {"eV": {"ωB97M-V": 8.46, "PBE0-D3(BJ)": 8.25, "r²SCAN-D4": 8.1, "B2GP-PLYP-D3(BJ)": 8.34, "CCSD(T)": 8.34}, "agreement": "They agree on its sign, and span 0.36 eV (4% of ωB97M-V's).", "of_which_eV": {"zero-point": 0.0, "spin–orbit": 0.03}}, "the_ion's_relaxation_from_the_neutral's_structure_in_ωB97M-V_eV": -0.06, "the_orbital_that_is_emptied_in_ωB97M-V": {"percent_on": {"Re 5d": 64, "Re 6s": 28, "O 2p": 7}, "rms_radius_Å": 1.4, "without_that_electron_it_is_a": "doublet"}}, "attachment": {"vertical_electron_affinity": {"eV": {"ωB97M-V": 0.68, "PBE0-D3(BJ)": 0.62, "r²SCAN-D4": 0.52, "B2GP-PLYP-D3(BJ)": 0.39, "CCSD(T)": 0.47}, "agreement": "They agree on its sign, and span 0.29 eV (43% of ωB97M-V's).", "of_which_eV": {"spin–orbit": -0.01}}, "adiabatic_electron_affinity": {"eV": {"ωB97M-V": 1.41, "PBE0-D3(BJ)": 1.31, "r²SCAN-D4": 1.21, "B2GP-PLYP-D3(BJ)": 1.13, "CCSD(T)": 1.26}, "agreement": "They agree on its sign, and span 0.28 eV (20% of ωB97M-V's).", "of_which_eV": {"zero-point": 0.08, "spin–orbit": -0.01}}, "anion's_vertical_detachment_energy": {"eV": {"ωB97M-V": 2.51, "PBE0-D3(BJ)": 2.3, "r²SCAN-D4": 2.24, "B2GP-PLYP-D3(BJ)": 2.3, "CCSD(T)": 2.39}, "agreement": "They agree on its sign, and span 0.27 eV (11% of ωB97M-V's).", "of_which_eV": {"spin–orbit": -0.02}}, "the_ion's_relaxation_from_the_neutral's_structure_in_ωB97M-V_eV": -0.65, "the_extra_electron's_orbital_in_the_relaxed_anion_in_ωB97M-V": {"percent_on": {"Re 5d": 62, "Re 6s": 32}, "rms_radius_Å": 1.5, "without_that_electron_it_is_a": "triplet"}}, "breaking": {"a_threshold_is": "The least energy that an electron has to bring, for two parts at rest in their lowest forms. An ion can appear later than that, since no barrier or rate of breaking is calculated, and attachment happens only at the molecule's resonances, which aren't calculated either. A negative threshold means that the step gives out energy. To break a bond into neutrals or an ion pair, an electron usually has to excite the molecule first, which can take several eV more than the energy given. Only the breaks that are listed were calculated, and another, such as one within a ligand or the loss of H2 or HX, may need less.", "breaks": [{"parts": [{"species": "ReO(NMe2)", "name": "(dimethylamido)oxorhenium", "spins": {"ReO(NMe2)": "triplet", "ReO(NMe2)⁺": "quartet", "ReO(NMe2)⁻": "doublet"}, "in_ωB97M-V_eV": {"adiabatic ionisation energy": 7.47, "adiabatic electron affinity": 1.24}}, {"species": "O", "name": "oxygen atom", "spins": {"O": "triplet", "O⁺": "quartet", "O⁻": "doublet"}, "in_ωB97M-V_eV": {"adiabatic ionisation energy": 13.79, "adiabatic electron affinity": 1.47}}], "thresholds": [{"bond dissociation energy at 0 K": "ReO2(NMe2) → ReO(NMe2) + O", "eV": {"ωB97M-V": 7.11, "PBE0-D3(BJ)": 7.14, "r²SCAN-D4": 7.51, "B2GP-PLYP-D3(BJ)": 7.52, "CCSD(T)": 7.36}, "agreement": "They agree on its sign, and span 0.41 eV (6% of ωB97M-V's).", "of_which_eV": {"zero-point": -0.12, "spin–orbit": -0.07}}, {"dissociative ionisation": "e⁻ + ReO2(NMe2) → ReO(NMe2)⁺ + O + 2 e⁻", "eV": {"ωB97M-V": 14.59, "PBE0-D3(BJ)": 14.35, "r²SCAN-D4": 14.65, "B2GP-PLYP-D3(BJ)": 14.8, "CCSD(T)": 14.69}, "agreement": "They agree on its sign, and span 0.45 eV (3% of ωB97M-V's).", "of_which_eV": {"zero-point": -0.11, "spin–orbit": 0.01}, "dissociation_energy_of_ReO2(NMe2)⁺_into_these_in_ωB97M-V_eV": 6.12}, {"dissociative ionisation": "e⁻ + ReO2(NMe2) → ReO(NMe2) + O⁺ + 2 e⁻", "eV": {"ωB97M-V": 20.9, "PBE0-D3(BJ)": 20.97, "r²SCAN-D4": 21.2, "B2GP-PLYP-D3(BJ)": 21.17, "CCSD(T)": 20.86}, "agreement": "They agree on its sign, and span 0.34 eV (2% of ωB97M-V's).", "of_which_eV": {"zero-point": -0.12, "spin–orbit": -0.07}, "dissociation_energy_of_ReO2(NMe2)⁺_into_these_in_ωB97M-V_eV": 12.43}, {"dissociative attachment": "e⁻ + ReO2(NMe2) → ReO(NMe2)⁻ + O", "eV": {"ωB97M-V": 5.87, "PBE0-D3(BJ)": 5.97, "r²SCAN-D4": 6.37, "B2GP-PLYP-D3(BJ)": 6.27, "CCSD(T)": 6.03}, "agreement": "They agree on its sign, and span 0.50 eV (9% of ωB97M-V's).", "of_which_eV": {"zero-point": -0.16, "spin–orbit": -0.18}, "dissociation_energy_of_ReO2(NMe2)⁻_into_these_in_ωB97M-V_eV": 7.28}, {"dissociative attachment": "e⁻ + ReO2(NMe2) → ReO(NMe2) + O⁻", "eV": {"ωB97M-V": 5.64, "PBE0-D3(BJ)": 5.78, "r²SCAN-D4": 6.02, "B2GP-PLYP-D3(BJ)": 6.14, "CCSD(T)": 5.97}, "agreement": "They agree on its sign, and span 0.50 eV (9% of ωB97M-V's).", "of_which_eV": {"zero-point": -0.12, "spin–orbit": -0.07}, "dissociation_energy_of_ReO2(NMe2)⁻_into_these_in_ωB97M-V_eV": 7.05}, {"ion pair": "e⁻ + ReO2(NMe2) → ReO(NMe2)⁺ + O⁻ + e⁻", "eV": {"ωB97M-V": 13.12, "PBE0-D3(BJ)": 12.99, "r²SCAN-D4": 13.16, "B2GP-PLYP-D3(BJ)": 13.42, "CCSD(T)": 13.29}, "agreement": "They agree on its sign, and span 0.43 eV (3% of ωB97M-V's).", "of_which_eV": {"zero-point": -0.11, "spin–orbit": 0.01}}]}, {"parts": [{"species": "ReO2", "name": "rhenium dioxide", "spins": {"ReO2": "quartet", "ReO2⁺": "triplet", "ReO2⁻": "triplet"}, "in_ωB97M-V_eV": {"adiabatic ionisation energy": 9.34, "adiabatic electron affinity": 2.61}}, {"species": "NMe2", "name": "dimethylaminyl radical", "spins": {"NMe2": "doublet", "NMe2⁺": "singlet", "NMe2⁻": "singlet"}, "in_ωB97M-V_eV": {"adiabatic ionisation energy, to NMe2⁺ (rearranged)": 5.76, "adiabatic electron affinity": 0.47}, "notes": ["NMe2⁺ has 1 stretched or broken C–H bond (1.97 Å) and 1 new N–H contact at a bonding distance (1.02 Å).", "In the search's def2-SVP, the lowest form with the neutral's bonds is a triplet 3.2 eV higher, which may not be a minimum."]}], "thresholds": [{"bond dissociation energy at 0 K": "ReO2(NMe2) → ReO2 + NMe2", "eV": {"ωB97M-V": 4.45, "PBE0-D3(BJ)": 4.32, "r²SCAN-D4": 4.34, "B2GP-PLYP-D3(BJ)": 4.73, "CCSD(T)": 4.54}, "agreement": "They agree on its sign, and span 0.41 eV (9% of ωB97M-V's).", "of_which_eV": {"zero-point": -0.17, "spin–orbit": 0.02}}, {"dissociative ionisation": "e⁻ + ReO2(NMe2) → ReO2⁺ + NMe2 + 2 e⁻", "eV": {"ωB97M-V": 13.79, "PBE0-D3(BJ)": 13.62, "r²SCAN-D4": 13.52, "B2GP-PLYP-D3(BJ)": 13.69, "CCSD(T)": 13.72}, "agreement": "They agree on its sign, and span 0.27 eV (2% of ωB97M-V's).", "of_which_eV": {"zero-point": -0.16, "spin–orbit": -0.02}, "dissociation_energy_of_ReO2(NMe2)⁺_into_these_in_ωB97M-V_eV": 5.32}, {"dissociative ionisation": "e⁻ + ReO2(NMe2) → ReO2 + NMe2⁺ (rearranged) + 2 e⁻", "eV": {"ωB97M-V": 10.2, "PBE0-D3(BJ)": 10.21, "r²SCAN-D4": 10.33, "B2GP-PLYP-D3(BJ)": 10.46, "CCSD(T)": 10.27}, "agreement": "They agree on its sign, and span 0.26 eV (3% of ωB97M-V's).", "of_which_eV": {"zero-point": -0.03, "spin–orbit": 0.02}, "dissociation_energy_of_ReO2(NMe2)⁺_into_these_in_ωB97M-V_eV": 1.74}, {"dissociative attachment": "e⁻ + ReO2(NMe2) → ReO2⁻ + NMe2", "eV": {"ωB97M-V": 1.84, "PBE0-D3(BJ)": 1.96, "r²SCAN-D4": 2.06, "B2GP-PLYP-D3(BJ)": 2.29, "CCSD(T)": 2.07}, "agreement": "They agree on its sign, and span 0.45 eV (24% of ωB97M-V's).", "of_which_eV": {"zero-point": -0.18, "spin–orbit": -0.02}, "dissociation_energy_of_ReO2(NMe2)⁻_into_these_in_ωB97M-V_eV": 3.25}, {"dissociative attachment": "e⁻ + ReO2(NMe2) → ReO2 + NMe2⁻", "eV": {"ωB97M-V": 3.98, "PBE0-D3(BJ)": 3.92, "r²SCAN-D4": 3.94, "B2GP-PLYP-D3(BJ)": 4.27, "CCSD(T)": 4.03}, "agreement": "They agree on its sign, and span 0.35 eV (9% of ωB97M-V's).", "of_which_eV": {"zero-point": -0.25, "spin–orbit": 0.02}, "dissociation_energy_of_ReO2(NMe2)⁻_into_these_in_ωB97M-V_eV": 5.39}, {"ion pair": "e⁻ + ReO2(NMe2) → ReO2⁻ + NMe2⁺ (rearranged) + e⁻", "eV": {"ωB97M-V": 7.6, "PBE0-D3(BJ)": 7.85, "r²SCAN-D4": 8.05, "B2GP-PLYP-D3(BJ)": 8.02, "CCSD(T)": 7.81}, "agreement": "They agree on its sign, and span 0.45 eV (6% of ωB97M-V's).", "of_which_eV": {"zero-point": -0.04, "spin–orbit": -0.02}}]}], "notes": ["In ωB97M-V the lowest dissociative ionisation here is e⁻ + ReO2(NMe2) → ReO2 + NMe2⁺ (rearranged) + 2 e⁻, at 10.20 eV. It's the lowest in the other methods too.", "Of the thresholds given, the lowest whose ion keeps its own bonds is e⁻ + ReO2(NMe2) → ReO2⁺ + NMe2 + 2 e⁻, at 13.79 eV.", "In ωB97M-V the lowest dissociative attachment here is e⁻ + ReO2(NMe2) → ReO2⁻ + NMe2, at 1.84 eV. It's the lowest in the other methods too."]}, "structures": [{"species": "ReO2(NMe2)", "spin": "singlet", "spins_relaxed": ["singlet", "triplet"], "starts_relaxed": {"by the learned potential": 30, "by DFT": 2}, "in_ωB97X-D3(BJ)": {"parts": [{"part": "Re", "count": 1, "Hirshfeld_charge_e": 0.53}, {"part": "O", "count": 2, "distances_Å": {"Re–O": 1.689}, "Hirshfeld_charge_e": -0.32}, {"part": "NMe2", "count": 1, "distances_Å": {"Re–N": 1.876}, "Hirshfeld_charge_e": 0.11}], "angles_degrees": {"N–Re–O": [120], "O–Re–O": [120]}, "zero_point_energy_eV": 2.437, "atoms_Å": "Re 0.000 0.000 0.000; O 0.421 0.365 1.595; O -1.627 -0.159 -0.428; C 1.049 -0.538 -2.694; N 1.337 -0.226 -1.296; C 2.763 -0.104 -1.005; H -0.026 -0.618 -2.852; H 1.520 -1.488 -2.964; H 1.445 0.252 -3.338; H 3.269 -1.044 -1.241; H 2.918 0.128 0.048; H 3.196 0.696 -1.613"}}, {"species": "ReO2(NMe2)⁺", "spin": "doublet", "⟨S²⟩_in_ωB97M-V": 0.76, "starts_relaxed": {"by the learned potential": 22, "by DFT": 2}, "in_ωB97X-D3(BJ)": {"parts": [{"part": "Re", "count": 1, "Hirshfeld_charge_e": 0.98, "Hirshfeld_spin": 0.96}, {"part": "O", "count": 2, "distances_Å": {"Re–O": 1.672}, "Hirshfeld_charge_e": -0.2, "Hirshfeld_spin": 0.03}, {"part": "NMe2", "count": 1, "distances_Å": {"Re–N": 1.852}, "Hirshfeld_charge_e": 0.41, "Hirshfeld_spin": -0.02}], "angles_degrees": {"N–Re–O": [117], "O–Re–O": [119]}, "zero_point_energy_eV": 2.437, "atoms_Å": "Re 0.000 0.000 0.000; O 0.437 0.702 1.453; O -1.578 0.170 -0.527; C 0.999 -0.361 -2.724; N 1.312 -0.155 -1.298; C 2.740 0.085 -1.018; H -0.071 -0.506 -2.868; H 1.539 -1.247 -3.065; H 1.335 0.512 -3.287; H 3.300 -0.796 -1.339; H 2.903 0.254 0.046; H 3.069 0.955 -1.589"}}, {"species": "ReO2(NMe2)⁻", "spin": "doublet", "⟨S²⟩_in_ωB97M-V": 0.75, "spins_relaxed": ["doublet", "quartet"], "starts_relaxed": {"by the learned potential": 26, "by DFT": 3}, "in_ωB97X-D3(BJ)": {"parts": [{"part": "Re", "count": 1, "Hirshfeld_charge_e": 0.25, "Hirshfeld_spin": 0.83}, {"part": "O", "count": 2, "distances_Å": {"Re–O": 1.725}, "Hirshfeld_charge_e": -0.46, "Hirshfeld_spin": 0.04}, {"part": "NMe2", "count": 1, "distances_Å": {"Re–N": 1.975}, "Hirshfeld_charge_e": -0.33, "Hirshfeld_spin": 0.09}], "angles_degrees": {"N–Re–O": [117, 118], "O–Re–O": [125]}, "zero_point_energy_eV": 2.358, "atoms_Å": "Re 0.000 0.000 0.000; O -0.186 -1.256 1.168; O -0.945 1.442 -0.060; C 1.180 -0.846 -2.659; N 1.400 -0.229 -1.374; C 2.767 0.206 -1.217; H 0.140 -1.163 -2.753; H 1.823 -1.734 -2.801; H 1.403 -0.150 -3.488; H 3.475 -0.639 -1.304; H 2.908 0.667 -0.239; H 3.051 0.945 -1.989"}}], "notes_on_the_results": {"doubts": ["CCSD(T) is unsure, since its triples move it by 0.62 eV for e⁻ + ReO2(NMe2) → ReO(NMe2) + O⁺ + 2 e⁻ (and over 0.6 eV for 1 more threshold).", "The singlet of ReO2⁺ lies too close to its triplet to be sure of its spin.", "In the reference determinant of B2GP-PLYP-D3(BJ), ReO2(NMe2)⁺ at the neutral's structure is a mixture of spins (⟨S²⟩ is 1.00, against 0.75 for a pure doublet), which makes B2GP-PLYP-D3(BJ) less sure."]}, "run_times": ["search over shapes, conformers and spins, with the learned potential OrbMol-v2, 3 runs (3 to 12 atoms): 13 to 50 s each on 4 vCPUs (AMD EPYC).", "ωB97X-D3(BJ) relaxations of a neutral species, with its vibrations, and its single points in four functionals and with spin–orbit coupling, and its ions at that structure, its Hartree–Fock orbitals and its dipole in small fields, in PySCF, 2 runs (11 to 12 atoms): 967 to 1,773 s each on 8 vCPUs (AMD EPYC).", "CCSD(T) in a quadruple-zeta basis, in PySCF, 12 runs (11 to 12 atoms): 745 to 6,569 s each on 16 vCPUs (AMD EPYC).", "search over the ions' shapes, conformers and spins, with the learned potential OrbMol-v2, 4 runs (3 to 12 atoms): 18 to 78 s each on 4 vCPUs (AMD EPYC).", "ωB97X-D3(BJ) relaxations of a cation, with its vibrations, and its single points in four functionals and with spin–orbit coupling, in PySCF, 2 runs (11 to 12 atoms): 902 to 1,005 s each on 8 vCPUs (AMD EPYC).", "ωB97X-D3(BJ) relaxations of an anion, with its vibrations, and its single points in four functionals and with spin–orbit coupling, in PySCF, 2 runs (11 to 12 atoms): 1,601 to 1,715 s each on 8 vCPUs (AMD EPYC).", "ωB97X-D3(BJ) relaxations of a neutral species, with its vibrations, and its single points in four functionals and with spin–orbit coupling, and its ions at that structure, its Hartree–Fock orbitals and its dipole in small fields, in PySCF, 3 runs (1 to 9 atoms): 36 to 522 s each on 4 vCPUs (AMD EPYC).", "CCSD(T) in a quadruple-zeta basis, in PySCF, 6 runs (1 to 9 atoms): 5 to 250 s each on 4 vCPUs (AMD EPYC, Intel Xeon).", "ωB97X-D3(BJ) relaxations of a cation, with its vibrations, and its single points in four functionals and with spin–orbit coupling, in PySCF, 3 runs (1 to 9 atoms): 7 to 508 s each on 4 vCPUs (AMD EPYC, Intel Xeon).", "ωB97X-D3(BJ) relaxations of an anion, with its vibrations, and its single points in four functionals and with spin–orbit coupling, in PySCF, 3 runs (1 to 9 atoms): 10 to 606 s each on 4 vCPUs (AMD EPYC, Intel Xeon).", "CCSD(T) in a quadruple-zeta basis, in PySCF, 6 runs (3 atoms): 143 to 251 s each on 8 vCPUs (AMD EPYC, Intel Xeon)."]}